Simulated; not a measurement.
{"formula": "Ca5MgAg6", "space_group": "Immm", "property": "optical response and colour of a metal", "method": {"name": "r²SCAN", "program": "dft", "known_error": "In our tests on 21 metals, its reflectance near 633 nm missed the measured one by 4 percentage points in the median, but by 19 to 28 in copper, TiN and AuAl₂, and in an earlier test by 38 in VN."}, "notes": ["The spectrum is that of independent particles, without local fields or spin–orbit coupling. The free electrons' damping isn't calculated, but taken as 0.1 eV. The transitions between bands are smeared by 0.1 eV, and their lifetimes, which would smooth peaks and dips, are left out.", "A reflectance is a flat surface's at normal incidence, and the colour is that of its mirror reflection in daylight. They and ε are means over polarisations. The film is free-standing and has that mean ε, and the sunlight is AM1.5G. The sphere is far smaller than the wavelength, and a value for a range is a mean over photon energy.", "r²SCAN puts the filled d bands of Ag too high, so any transitions from them begin too low, in a true metal by some tenths of an eV.", "The lowest plasmon is taken as the first energy at which ε₁ rises through zero with an ε₂ under 2, or under 5 if that zero is sharp. The strongest peak of energy loss can lie far higher. Over 8 eV ε₁ often grazes zero, so the plasmon can be many eV wide, and another zero could have counted. Its energy hasn't been tested against measurement."], "structure": {"cell": {"a": 5.202, "b": 7.162, "c": 15.402}, "sites": [["Ca", "2a", 0, 0, 0], ["Ca", "4i", 0, 0, 0.3243], ["Ca", "4j", 0.5, 0, 0.1619], ["Mg", "2d", 0.5, 0, 0.5], ["Ag", "4h", 0, 0.2148, 0.5], ["Ag", "8l", 0, 0.2734, 0.1559]], "relaxed_in": "r²SCAN", "starting_structure": "a calculated one from the Alexandria database"}, "values": {"unscreened_plasma_energy_of_free_electrons_eV": 4.74, "least_unscreened_plasma_energy_over_polarisations_eV": 4.22, "polarisation_of_plasmon_and_onset": "along b", "lowest_plasmon_eV": 10.14, "interband_onset_eV": null, "reflectance_percent": {"450 nm": 65, "550 nm": 72, "633 nm": 77, "650 nm": 78}, "permittivity_at_633_nm": {"ε1": -12, "ε2": 6.9}, "interband_ε2": {"0.5 eV": 72, "0.75 eV": 36, "1 eV": 20, "1.25 eV": 14, "1.5 eV": 13, "2 eV": 6.2, "3 eV": 3.0, "5 eV": 3.0}, "plasmonic_quality_−ε1/ε2_at_633_nm": 1.8, "colour_CIELAB": {"L*": 88, "a*": 2, "b*": 6, "C*": 6}, "sunlight_absorbed_by_an_opaque_piece_percent": 24, "daylight_through_a_10_nm_film_percent": 49, "width_of_hyperbolic_range_eV": 0.0, "absorption_of_a_small_sphere_in_water_um2_per_um3": {"400 to 700 nm": 45, "700 to 1350 nm": 4.0}, "mean_interband_ε2_from_800_to_2500_nm": 26}, "ground_state": {"method": "r²SCAN", "program": "dft", "energy_above_hull_meV_per_atom": 40, "magnetic_order": "none"}, "notes_on_the_results": {"notes": ["The free electrons' plasma energy is 4.74 eV (4.2 along a, 5.4 along b and 4.6 along c). The plasmon is given for light polarised along b, where the crystal conducts best. That polarisation's ε₁ first rises through zero at 4.19 eV, but with an ε₂ of 2.8 that is too damped to count as a plasmon. With such a loss a zero counts only if its width is under a fifth of its energy, and this one's width is 1.74 eV. The lowest zero that is sharp, or has little loss, is the plasmon at 10.14 eV. By axis, the lowest plasmons are: 7.82 eV (a zero at 4.16 eV is too damped) along a, none under 8 eV (a zero at 4.19 eV is too damped) along b and none under 8 eV (a zero at 4.15 eV is too damped) along c.", "Up to 8 eV, the mean ε₂ of the transitions between bands has a local peak of 3.8 at 4.6 eV. For light polarised along b, the ε₂ of the transitions between bands is already over 1 at 0.3 eV, the lowest energy that is looked at, so no onset is given. A clear window, in which it stays under 1 just above the plasmon, is looked for only where the plasmon lies under 5 eV.", "At 633 nm, depending on the polarisation, it reflects 74% along a, 79% along b and 78% along c, a contrast of 4 points by the unrounded values.", "Between 0.5 and 5 eV, a small sphere of it in water absorbs with its most prominent peak at 3.18 eV, where its cross-section for each volume is 124 μm² per μm³ and ε is −3.0 + 2.3i for the polarisation that absorbs most. The sphere's plasmon needs ε₁ near −3.5 and a small ε₂.", "From 5.56 eV to 5.80 eV, ε₁ is negative for one polarisation and positive for another, and that is the widest of several such stretches. But to count as hyperbolic it has to be larger in size than ε₂ in both, and no such range is 0.05 eV wide. Within that stretch it comes nearest at 5.72 eV, where ε is −0.22 + 3.7i along a, −0.03 + 3.4i along b and 0.25 + 3.8i along c."]}, "run_times": {"this_property": ["r²SCAN single point with independent-particle optics (12 atoms, 192 k-points, 96-point k-mesh for the optics, 194 bands, k·p interpolation between the k-points): 2.4 min on 4 vCPUs (AMD EPYC)."]}}